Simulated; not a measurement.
{"formula": "Mg4IrAu2", "space_group": "R-3m", "property": "Mössbauer parameters", "of": {"nucleus": "193Ir"}, "method": {"name": "r²SCAN", "program": "dft", "known_error": "These runs use's own PAW data, which differ from the ground state's."}, "notes": ["Spin–orbit coupling is left out, which can move the gradients at and beside Ir and Au. In our tests it moved some heavy elements' by next to nothing, and Bi's in Bi₂Se₃ by over half."], "values": {"sites": {"Ir": {"isomer_shift_mm_per_s": -0.19, "quadrupole_splitting_mm_per_s": -0.6, "Vzz_1e21_V_per_m2": -3.89, "asymmetry": 0, "Vzz_axis": "along c (towards a neighbouring Mg)"}}}, "structure": {"cell": {"a": 4.486, "c": 21.939}, "sites": [["Mg", "6c", 0, 0, 0.126], ["Mg", "6c", 0, 0, 0.3756], ["Ir", "3a", 0, 0, 0], ["Au", "6c", 0, 0, 0.2514]], "relaxed_in": "r²SCAN", "starting_structure": "a calculated one from the Alexandria database"}, "ground_state": {"method": "r²SCAN", "program": "dft", "energy_above_hull_meV_per_atom": 16, "magnetic_order": "none"}, "notes_on_the_results": {"notes": ["The parameters are for atoms at rest. Velocities are for the γ ray of 73 keV. The splitting has the sign of eQVzz, for the ground level's tabulated quadrupole moment Q of +751 mb (Stone, IAEA, INDC(NDS)-0833, 2021).", "At Ir, a coarser mesh of k-points changes the quadrupole splitting by 0.03 mm/s.", "By Löwdin's projections in the DFT code, Ir's d orbitals hold 8.76 electrons, and dxy + dx²−y² − (dxz + dyz)/2 − dz² is +0.02, with z along the axis of Vzz. These counts move charge from anions to cations, so they compare only between sites with like neighbours, and to about 0.03 electron. A positive imbalance makes Vzz more positive, but uneven p orbitals, which aren't counted, often outweigh it.", "The isomer shift is against Ir metal, from the density at the nucleus by a straight line that is fitted to the measured shifts of 7 sites. So few sites make the known error itself unsure, and five of them are complex ions, which we calculated in salts of our own choice."]}, "run_times": {"this_property": ["r²SCAN single point with electric field gradients (7 atoms, 2,916 k-points): 2.0 min on 4 vCPUs (Intel Xeon).", "r²SCAN single point with electric field gradients on a coarser k-mesh as a check (7 atoms, 1,372 k-points): 43 s on 4 vCPUs (Intel Xeon).", "r²SCAN single point (7 atoms, 864 k-points): 18 s on 4 vCPUs (AMD EPYC).", "Together these used 12 vCPU-minutes."]}}